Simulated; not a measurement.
{"formula": "CdFe2AsO4", "space_group": "C2/c", "property": "altermagnetism and spin splitting", "method": {"name": "r²SCAN+U (U = 2.5 eV on Fe)", "program": "dft", "known_error": "Its classing of a given order agreed with a second analysis for all 137 antiferromagnets in our tests, and r²SCAN overstated the largest splitting by 40% in the one metal that we set against photoemission (Yang et al., arXiv:2405.12575)."}, "notes": ["The remaining notes are on the crystal's structure and ground state.", "In our tests on oxides, the gap in r²SCAN with a U missed measured ones by 0.5 eV on average, and was about as often too wide as too narrow.", "r²SCAN+U can choose the wrong magnetic order, or give one to a crystal that really has none."], "caution": "Some of these results are doubtful; see the notes after them.", "values": {"is_altermagnet": true, "largest_spin_moment_within_a_sphere_μB": 3.34, "wave_type": "d", "mean_splitting_in_the_top_1_eV_of_filled_states_eV": 0.029, "mean_splitting_in_the_bottom_1_eV_of_empty_states_eV": 0.028, "largest_splitting_in_those_filled_states_eV": 0.192, "is_clearly_below_other_sorts_of_order": false, "best_other_order_less_best_altermagnet_meV_per_magnetic_atom": -1.1}, "structure": {"cell": {"a": 8.469, "b": 8.846, "c": 6.251, "beta": 124.76}, "sites": [["Cd", "4c", 0.25, 0.25, 0], ["Fe", "4a", 0, 0, 0], ["Fe", "4d", 0.25, 0.25, 0.5], ["As", "4b", 0, 0.5, 0], ["O", "8f", 0.0269, 0.2574, 0.5239], ["O", "8f", 0.2056, 0.012, 0.3767]], "relaxed_in": "r²SCAN+U (U = 2.5 eV on Fe)", "starting_structure": "a calculated one from the Alexandria database"}, "ground_state": {"method": "r²SCAN+U", "program": "dft", "energy_above_hull_meV_per_atom": 351, "magnetic_order": "antiferromagnetic"}, "notes_on_the_results": {"notes": ["These values belong to the calculated collinear order, which may well not be the real one, and another order would have others. With no atom moved, an order that alternates from cell to cell lies 1.1 meV per Fe lower than the order that the search found.", "In the calculated order, spins are parallel out to 3.06 Å, and opposed in all of the Fe1–Fe1 pairs at 3.13 Å and in all of the Fe1–Fe2 pairs at 3.41 Å. An element's sites are numbered as they come in the structure. The real crystal's pattern can be another.", "It is an altermagnet, of d-wave type. No translation or inversion takes one spin's atoms to the other's, but a twofold rotation does. So the two spins' bands are split, with a sign that changes across two surfaces through Γ. Of the orders that were searched, the best that isn't an altermagnet lies 3.3 meV per Fe higher. That compares the best order of each sort on the structure and k-points of the search's rougher runs, and so leaves out what each gains by relaxing. An order that alternates from cell to cell is no altermagnet. For each of the 5 distinct ways to double the cell, the one that is most like this order was also run, with no atom moved from this order's own relaxed structure. The lowest of those, which alternates across the (110) planes, lies 1.1 meV per Fe lower. The energy that is given for the best other order counts the lowest of the doubled cells too.", "The splittings leave out spin–orbit coupling, and are between each band and the same band of the other spin at its k-point. A mean splitting is over a mesh of 1,009 k-points that is skewed to keep off the planes where symmetry allows no splitting. The largest splitting found in the top 1 eV of the filled states is 0.19 eV, between −1.07 and −0.88 eV from the valence top, at a point near k = (0.49, 0.66, −0.3). Bands are paired in order of energy, which understates a splitting where they cross. Here k is in the reciprocal axes of the conventional cell."]}, "run_times": {"this_property": ["r²SCAN+U single point with band energies (16 atoms, 6×6×6 k-mesh, bands at 504 k-points, spin-polarised): 39 s on 16 vCPUs (AMD EPYC).", "r²SCAN+U single point, 6 runs (spin-polarised): from 14 s (16 atoms, 128 k-points) to 1.9 min (32 atoms, 64 k-points) on 16 vCPUs, summing to 5.9 min.", "Together these used 1.7 vCPU-hours."]}}